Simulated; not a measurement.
{"formula": "NaLiSnF6", "space_group": "P-31c", "property": "electric field gradients and quadrupole couplings", "method": {"name": "r²SCAN", "program": "dft", "known_error": "In our tests on 74 crystals, 83 quadrupole couplings of various elements lay typically 10% from the measured ones, and within 25% four times in five, though small ones can be far off."}, "notes": ["The gradients are for atoms at rest. Vzz is the tensor's principal value of largest size. A coupling is the size of eQVzz/h, for the isotope's tabulated quadrupole moment Q (Stone, IAEA, INDC(NDS)-0833, 2021).", "Spin–orbit coupling is left out, which can move the gradients at and beside Sn. In our tests it moved some heavy elements' by next to nothing, and Bi's in Bi₂Se₃ by over half.", "The remaining notes are on the crystal's structure and ground state.", "The gap of a halide in r²SCAN is typically 25 to 35% too narrow, by our tests."], "structure": {"cell": {"a": 5.239, "c": 9.75}, "sites": [["Na", "2b", 0, 0, 0], ["Li", "2c", "1/3", "2/3", 0.25], ["Sn", "2d", "2/3", "1/3", 0.25], ["F", "12i", 0.0078, 0.362, 0.6392]], "relaxed_in": "r²SCAN", "starting_structure": "a calculated one from the Alexandria database"}, "values": {"sites": {"Na": {"Vzz_1e21_V_per_m2": -0.066, "asymmetry": 0.0, "Vzz_axis": "along c", "isotope": "23Na", "quadrupole_coupling_size_MHz": 0.166, "highest_NQR_line_MHz": 0.083}, "Li": {"Vzz_1e21_V_per_m2": -0.042, "asymmetry": 0.0, "isotope": "7Li", "quadrupole_coupling_size_MHz": 0.04, "highest_NQR_line_MHz": 0.02}, "Sn": {"Vzz_1e21_V_per_m2": 3.77, "asymmetry": 0.0}, "F": {"Vzz_1e21_V_per_m2": 10.6, "asymmetry": 0.26}}}, "ground_state": {"method": "r²SCAN", "program": "dft", "energy_above_hull_meV_per_atom": 17, "magnetic_order": "none"}, "run_times": {"this_property": ["r²SCAN single point with electric field gradients (18 atoms, 196 k-points): 13 s on 4 vCPUs (Intel Xeon)."]}}